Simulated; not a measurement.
{"material": "amorphous SiO₂/largely crystalline HfO₂ with an oxide layer of 75% Ca and 25% V", "family": "dipole layers between amorphous silica and largely crystalline hafnia", "design": {"dopant": "Ca", "codopant": "V", "share": 25}, "added_cations_1e14_per_cm2": {"Ca": 5.44, "V": 1.81}, "method": "Learned potentials made this structure. NEP89 quenched the two films, and PET-MAD relaxed them, and then, with every mass set to 25 u, melted the middle of the stack at 5000 K, held it at 3200 K for 4.5 ps, cooled it to 1400 K in 9 ps and then to 100 K, and relaxed it. r²SCAN at 500 eV (PAW, Γ point, dipole correction) then relaxed it for up to 12 steps, towards 0.12 eV/Å. Atoms tagged 0 stayed where the potentials put them, and those tagged 2 moved as one body. The undoped stacks' and crystalline oxides' values were calculated beforehand in the DFT code, with the same PAW files. A threshold shift is the vacuum step of a blank, which is the same stack with a layer of HfO₂, less this stack's.", "check_against_measurements": "This method missed its check: for six elements, differences between mean shifts were 0.32 V off, where 0.25 was allowed and predicting no change gives 0.44. That supports a large change's direction, and not its size. The other quantities are unchecked. No measured shift was compared for Ca. No measured shift was compared for V.", "limits": "There is no silicon channel, gate metal or fixed charge, and the layer was put at the interface by hand. The potentials have no explicit long-range electrostatics. PET-MAD's energies favour large dipoles more than r²SCAN's do, so it probably exaggerates differences between layers. The slab's free faces can set its gap. The melt's height is fixed by an assumed volume for each oxide, which the added thickness mostly repeats.", "note": "This is one small glass. Its step scatters from glass to glass by 0.6 to 1.2 V, depending on the layer, so only the mean of many is a prediction. A state's shares are as the DFT code divides it among the atoms, and another division would give other shares.", "zero_of_the_shifts": "The blank only adds HfO₂ to HfO₂, which should shift nothing, yet its vacuum step lies 0.26 ± 0.05 V from that of the stack with no layer, for an unknown cause. So the zero of these shifts is unsure by about that much, and those from the blank were mostly more negative than the measured ones.", "threshold_shift_of_all_cells_V": {"mean": -0.585, "standard_error": 0.078, "cells": 127, "mean_from_the_stack_with_no_layer": -0.326}, "r2SCAN": {"vacuum_step_hafnia_less_silica_eV": -0.595, "slab_gap_eV": 2.865, "highest_filled_state_shares": {"O": 0.94, "Si": 0.0, "Hf": 0.06, "Ca": 0.0, "V": 0.0}, "lowest_empty_state_shares": {"O": 0.29, "Si": 0.0, "Hf": 0.04, "Ca": 0.01, "V": 0.67}, "threshold_shift_V": -1.031, "largest_force_left_eV_per_angstrom": 0.445, "dopants": {"Ca": {"effective_coordination_number": 4.81, "oxygen_bond_angstrom": 2.325, "share_of_its_oxygens_on_Si": 0.44, "share_of_its_oxygens_on_Hf": 0.48}, "V": {"effective_coordination_number": 3.83, "oxygen_bond_angstrom": 1.698, "share_of_its_oxygens_on_Si": 0.12, "share_of_its_oxygens_on_Hf": 0.38}}, "Si_O_Si_bridges": 43, "oxygens_on_one_Si": 10, "O_O_bonds": 0}, "structure_from_the_learned_potentials": {"cell_angstrom": [10.5, 10.5, 29.0], "elements": "O Si O O O O O O O O O O O Si Si Si O O Si Si O O O O Si Si O Si Si O Si O Si O O O O Si O Si Si O O O Si O O O O O Si O O O O O O O Si O Si O Si O O Si Si Si Si O O O O Hf O O O Hf O O O Hf O O Hf O O Hf Hf O O Hf O O O O Hf O O O O Hf Hf O Hf O Hf Hf O Hf O O O Hf O O Hf O O Hf O O O Hf Hf O Hf O O O O Hf Hf O O Hf O O O O O Hf O O O O O Ca Ca O Ca O O Ca V O O O Ca Ca O V O", "tags": "1001100011101111001100100000111001101100011111010110100111100001110011001211212221112211222111111221212222212112122211212211211122122112211122211111111111111111111", "positions_angstrom": [[7.697, 10.422, 11.485], [8.002, 7.991, 6.085], [7.133, 3.147, 7.456], [7.977, 6.51, 9.535], [1.13, 6.998, 15.589], [8.863, 3.274, 5.548], [6.727, 7.056, 5.698], [1.797, 2.548, 8.535], [9.205, 8.685, 12.782], [1.802, 4.934, 12.59], [3.168, 8.197, 9.817], [3.029, 1.208, 6.621], [10.328, 0.174, 11.796], [6.341, 0.606, 10.936], [8.881, 8.281, 16.386], [1.129, 6.376, 12.285], [7.755, 9.486, 5.423], [6.931, 1.698, 5.199], [4.754, 4.888, 11.461], [2.527, 3.452, 12.727], [6.109, 5.636, 7.831], [7.339, 0.576, 7.559], [10.32, 2.411, 10.47], [2.779, 5.827, 8.436], [5.842, 5.8, 6.244], [6.678, 1.872, 8.326], [9.803, 2.257, 8.004], [6.895, 0.259, 6.0], [4.655, 8.849, 9.411], [10.103, 6.205, 12.861], [8.976, 7.237, 13.428], [10.271, 7.116, 8.216], [10.006, 3.238, 6.685], [1.646, 2.19, 12.207], [5.266, 5.456, 12.881], [5.298, 10.439, 6.003], [7.584, 6.611, 12.937], [6.482, 5.927, 13.918], [10.113, 4.796, 7.131], [2.876, 5.554, 6.837], [8.895, 7.682, 8.874], [5.951, 4.976, 10.36], [7.06, 4.689, 14.745], [5.496, 9.938, 10.21], [9.07, 9.651, 11.498], [8.971, 7.389, 17.824], [8.03, 8.326, 7.669], [3.695, 5.983, 10.937], [1.516, 6.285, 6.252], [3.197, 10.361, 13.746], [0.042, 1.869, 11.985], [4.183, 9.732, 8.168], [6.859, 1.789, 9.93], [0.881, 2.665, 6.036], [4.234, 6.1, 6.113], [9.316, 8.728, 10.128], [5.826, 10.221, 14.617], [5.401, 1.039, 12.16], [2.697, 6.598, 9.859], [3.01, 3.944, 6.643], [10.464, 6.344, 6.792], [6.355, 4.455, 5.428], [4.367, 0.51, 7.206], [8.979, 7.329, 15.052], [0.782, 0.237, 9.194], [6.409, 6.148, 9.311], [2.219, 2.569, 6.955], [7.271, 3.165, 5.843], [0.439, 1.777, 9.084], [5.561, 7.527, 9.378], [9.401, 7.14, 5.786], [5.075, 1.674, 8.109], [8.093, 2.259, 16.136], [9.255, 10.052, 23.373], [1.716, 9.922, 18.868], [2.095, 2.28, 18.025], [5.755, 8.589, 21.98], [9.405, 6.027, 19.603], [2.255, 0.812, 21.793], [2.256, 3.337, 21.982], [7.506, 0.846, 23.749], [7.01, 8.191, 18.496], [3.687, 4.711, 19.499], [1.807, 7.693, 12.895], [7.504, 7.47, 22.27], [4.004, 6.096, 23.741], [0.184, 2.982, 16.35], [2.241, 2.283, 15.926], [2.256, 10.054, 23.375], [4.006, 8.904, 23.801], [9.253, 0.806, 21.79], [7.553, 2.712, 18.199], [8.989, 4.28, 18.512], [5.73, 6.888, 14.938], [2.766, 3.303, 14.3], [9.495, 1.486, 18.207], [5.16, 10.497, 16.453], [4.006, 0.846, 23.745], [2.256, 8.587, 21.982], [1.237, 6.637, 10.612], [5.756, 6.063, 21.788], [2.147, 5.883, 19.715], [4.005, 2.221, 22.274], [9.255, 3.332, 21.985], [5.756, 4.805, 23.37], [7.502, 3.656, 23.8], [4.004, 7.472, 22.272], [0.312, 3.217, 18.533], [7.504, 8.904, 23.796], [3.396, 8.81, 18.622], [4.208, 2.042, 20.178], [0.507, 3.653, 23.8], [7.336, 2.024, 20.088], [5.756, 10.055, 23.373], [9.257, 8.583, 21.982], [0.503, 6.094, 23.75], [5.809, 0.517, 19.736], [5.585, 6.776, 18.146], [9.259, 6.056, 21.789], [2.488, 1.109, 19.69], [2.25, 6.06, 21.791], [4.006, 3.655, 23.799], [0.503, 4.686, 20.004], [9.712, 1.147, 16.265], [0.505, 7.467, 22.275], [4.018, 1.527, 16.202], [5.425, 5.561, 19.698], [9.648, 2.396, 13.171], [0.506, 8.903, 23.801], [7.505, 6.097, 23.741], [3.894, 3.559, 11.79], [2.255, 4.804, 23.373], [7.504, 2.219, 22.275], [0.42, 7.269, 20.105], [3.874, 7.264, 20.144], [0.506, 2.218, 22.274], [5.755, 3.338, 21.979], [1.296, 4.921, 17.649], [9.913, 9.521, 16.26], [5.386, 9.424, 18.27], [5.758, 0.812, 21.793], [9.256, 4.804, 23.373], [0.503, 0.844, 23.745], [0.634, 1.939, 20.166], [6.271, 4.221, 18.442], [6.144, 1.268, 17.846], [3.51, 9.282, 16.602], [9.735, 10.34, 19.808], [3.796, 7.064, 13.87], [7.523, 6.805, 20.044], [9.084, 3.85, 14.696], [3.405, 5.602, 15.845], [7.483, 9.691, 19.733], [5.557, 5.194, 16.473], [4.771, 10.203, 13.247], [7.412, 8.933, 16.644], [2.378, 7.128, 18.058], [4.849, 8.69, 12.587], [1.627, 9.258, 15.122], [1.378, 9.342, 10.665], [1.066, 0.843, 15.367], [2.032, 6.124, 16.65], [3.948, 10.118, 20.052]]}, "structure_after_r2SCAN": {"cell_angstrom": [10.5, 10.5, 29.0], "elements": "O Si O O O O O O O O O O O Si Si Si O O Si Si O O O O Si Si O Si Si O Si O Si O O O O Si O Si Si O O O Si O O O O O Si O O O O O O O Si O Si O Si O O Si Si Si Si O O O O Hf O O O Hf O O O Hf O O Hf O O Hf Hf O O Hf O O O O Hf O O O O Hf Hf O Hf O Hf Hf O Hf O O O Hf O O Hf O O Hf O O O Hf Hf O Hf O O O O Hf Hf O O Hf O O O O O Hf O O O O O Ca Ca O Ca O O Ca V O O O Ca Ca O V O", "tags": "1001100011101111001100100000111001101100011111010110100111100001110011001211212221112211222111111221212222212112122211212211211122122112211122211111111111111111111", "positions_angstrom": [[7.881, 10.501, 11.479], [8.002, 7.991, 6.085], [7.133, 3.147, 7.456], [8.036, 6.473, 9.518], [1.032, 6.16, 15.516], [8.863, 3.274, 5.548], [6.727, 7.056, 5.698], [1.797, 2.548, 8.535], [9.197, 8.509, 12.698], [1.835, 4.547, 12.424], [3.312, 8.153, 9.813], [3.029, 1.208, 6.621], [10.542, -0.099, 11.724], [6.5, 0.569, 10.84], [9.035, 7.95, 16.082], [1.378, 6.106, 12.321], [7.755, 9.486, 5.423], [6.931, 1.698, 5.199], [4.877, 4.733, 11.397], [2.732, 3.181, 12.613], [6.109, 5.636, 7.831], [7.339, 0.576, 7.559], [10.4, 2.213, 10.563], [2.779, 5.827, 8.436], [5.842, 5.8, 6.244], [6.678, 1.872, 8.326], [9.803, 2.257, 8.004], [6.895, 0.259, 6.0], [4.792, 8.836, 9.375], [10.276, 6.039, 12.642], [9.082, 6.978, 13.182], [10.271, 7.116, 8.216], [10.006, 3.238, 6.685], [1.886, 1.876, 12.106], [5.372, 5.261, 12.825], [5.298, 10.439, 6.003], [7.732, 6.32, 12.621], [6.738, 5.595, 13.691], [10.113, 4.796, 7.131], [2.876, 5.554, 6.837], [8.895, 7.682, 8.874], [6.076, 4.875, 10.304], [7.34, 4.292, 14.377], [5.861, 9.906, 9.927], [9.146, 9.558, 11.491], [9.168, 7.035, 17.479], [8.03, 8.326, 7.669], [3.824, 5.827, 10.882], [1.516, 6.285, 6.252], [3.497, 9.72, 13.629], [0.285, 1.554, 12.017], [4.183, 9.732, 8.168], [6.942, 1.834, 9.912], [0.881, 2.665, 6.036], [4.234, 6.1, 6.113], [9.366, 8.708, 10.082], [6.188, 9.698, 14.217], [5.426, 0.851, 11.992], [2.857, 6.553, 9.877], [3.01, 3.944, 6.643], [10.464, 6.344, 6.792], [6.355, 4.455, 5.428], [4.367, 0.51, 7.206], [9.071, 6.946, 14.794], [0.732, 0.198, 8.961], [6.473, 6.098, 9.308], [2.219, 2.569, 6.955], [7.271, 3.165, 5.843], [0.44, 1.751, 9.063], [5.635, 7.477, 9.356], [9.401, 7.14, 5.786], [5.075, 1.674, 8.109], [8.333, 1.992, 15.771], [9.51, 9.365, 23.044], [2.19, 9.267, 18.188], [2.369, 1.568, 17.709], [6.01, 7.901, 21.65], [9.683, 5.371, 19.336], [2.51, 0.124, 21.464], [2.51, 2.649, 21.652], [7.76, 0.158, 23.42], [7.26, 7.621, 18.206], [4.025, 4.04, 19.27], [2.131, 7.199, 13.18], [7.759, 6.782, 21.94], [4.258, 5.409, 23.412], [0.525, 2.51, 15.994], [2.589, 1.689, 15.661], [2.51, 9.366, 23.045], [4.261, 8.217, 23.472], [9.508, 0.118, 21.461], [7.833, 2.158, 17.793], [9.315, 3.74, 18.1], [6.192, 6.533, 14.855], [3.054, 2.969, 14.166], [9.728, 0.984, 17.663], [5.554, 9.856, 16.096], [4.26, 0.159, 23.415], [2.51, 7.899, 21.653], [1.436, 6.626, 10.69], [6.01, 5.375, 21.459], [2.451, 5.182, 19.385], [4.26, 1.534, 21.945], [9.51, 2.644, 21.656], [6.01, 4.118, 23.041], [7.757, 2.968, 23.47], [4.258, 6.785, 21.942], [0.609, 2.559, 18.176], [7.759, 8.216, 23.467], [3.809, 8.076, 18.25], [4.43, 1.336, 19.809], [0.761, 2.966, 23.47], [7.673, 1.362, 19.722], [6.011, 9.367, 23.044], [9.511, 7.896, 21.652], [0.757, 5.407, 23.42], [6.017, -0.045, 19.389], [5.748, 6.276, 17.848], [9.513, 5.368, 21.459], [2.727, 0.331, 19.335], [2.504, 5.373, 21.462], [4.26, 2.968, 23.47], [0.777, 4.007, 19.658], [9.96, 0.826, 15.594], [0.759, 6.779, 21.946], [4.327, 0.84, 15.823], [5.71, 4.981, 19.38], [9.989, 1.87, 13.381], [0.76, 8.215, 23.472], [7.759, 5.41, 23.412], [4.054, 3.365, 11.637], [2.509, 4.117, 23.043], [7.759, 1.531, 21.946], [0.693, 6.571, 19.78], [4.126, 6.586, 19.823], [0.76, 1.53, 21.944], [6.01, 2.651, 21.65], [1.926, 4.109, 17.378], [10.069, 9.166, 15.835], [5.665, 8.902, 17.953], [6.012, 0.125, 21.463], [9.51, 4.116, 23.044], [0.758, 0.156, 23.416], [0.854, 1.21, 19.79], [6.579, 3.702, 18.076], [6.445, 0.707, 17.48], [4.011, 8.446, 16.114], [9.688, 9.994, 19.371], [4.262, 7.198, 14.034], [7.77, 6.163, 19.699], [9.431, 3.734, 14.653], [3.683, 5.39, 15.472], [7.645, 9.049, 19.502], [5.776, 4.686, 16.132], [5.003, 9.855, 12.959], [7.587, 8.62, 16.388], [2.549, 6.513, 17.761], [5.155, 8.453, 12.096], [1.805, 8.652, 15.18], [1.234, 9.092, 10.188], [1.397, 0.313, 15.014], [2.264, 5.482, 16.364], [4.201, 9.38, 19.75]]}, "run_times": ["melt and quench of 2 cells with the learned potential PET-MAD, 64 runs (163 atoms): 2,409 to 5,309 s each on 4 vCPUs (AMD EPYC, Intel Xeon).", "r²SCAN relaxation, 127 runs (163 atoms): 123 to 1,104 s each on 16 vCPUs (AMD EPYC, Intel Xeon).", "HSE06 single point, 4 runs (163 atoms): 705 to 958 s each on 16 vCPUs (AMD EPYC, Intel Xeon)."]}